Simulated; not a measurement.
{"formula": "ZnHfF6", "space_group": "R-3", "property": "band gap under pressure", "method": {"name": "r²SCAN, from cells of slightly less and more volume with the shape and atoms relaxed, at 0 K", "program": "dft", "known_error": "In our tests of r²SCAN on nine mostly stiff crystals without moments, the gap's dE/d ln V was on average 1.0 eV from the measured one and its dE/dP 7 meV per GPa, though a soft crystal's error per GPa can be many times that."}, "notes": ["The slopes leave out spin–orbit coupling, which can change them.", "The remaining notes are on the crystal's structure and ground state.", "The gap of a halide in r²SCAN is typically 25 to 35% too narrow, by our tests."], "caution": "Some of these results are doubtful; see the notes after them.", "structure": {"cell": {"a": 5.357, "c": 13.991}, "sites": [["Zn", "3a", 0, 0, 0], ["Hf", "3b", 0, 0, 0.5], ["F", "18f", 0.0008, 0.3999, 0.2495]], "relaxed_in": "r²SCAN", "starting_structure": "a calculated one, made by putting other elements into a structure from the Materials Project or the Crystallography Open Database and relaxing it with the learned potential PET-OMat"}, "values": {"gap_slope_with_pressure_meV_per_GPa": 18.4, "gap_slope_with_log_volume_eV": -0.17, "least_direct_gap_slope_with_log_volume_eV": 0.83, "hydrostatic_bulk_modulus_GPa": 9.3}, "ground_state": {"method": "r²SCAN", "program": "dft", "energy_above_hull_meV_per_atom": 10, "band_gap_eV": 6.89, "band_gap_with_spin_orbit_eV": 6.87, "magnetic_order": "none"}, "notes_on_the_results": {"notes": ["With 2% less and more volume (steps of 0.02 in ln V), and the shape and atoms relaxed, the pressure changes by +0.19 and −0.18 GPa, which is a bulk modulus of 9.3 GPa. Each 1% of volume changes a by 0.54% and c by −0.09%.", "The r²SCAN gap changes by +4 meV when squeezed and by −3 meV when stretched, so dE/d ln V is −0.17 eV and dE/dP is 18.4 meV per GPa.", "The least direct gap changes by −15 meV when squeezed and by +18 meV when stretched, so its dE/d ln V is 0.83 eV and its dE/dP is −89.4 meV per GPa.", "A slope of under 1 eV in the volume is within the method's error, so even its sign is unsure."]}, "run_times": {"this_property": ["r²SCAN relaxation in a fixed cell, 5 runs (8 atoms, 7×7×7 k-mesh): from 7 s (1 step) to 10 s (4 steps) on 16 vCPUs (AMD EPYC), summing to 41 s.", "r²SCAN single point with band energies, 3 runs (8 atoms, 98 k-points): from 7 s (bands at 51 k-points) to 7 s (bands at 47 k-points) on 4 vCPUs (Intel Xeon), summing to 21 s.", "Together these used 12 vCPU-minutes."]}}